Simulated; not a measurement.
{"formula": "Ce4U2O11", "space_group": "C2", "property": "relaxed structure and formation energy", "method": {"name": "r²SCAN+U (U = 1 eV on Ce and 1 eV on uranium)", "program": "dft", "known_error": "On oxides and halides of Ce and uranium in our tests, it missed measured formation enthalpies by 0.04 eV per atom on average."}, "notes": ["A learned potential took the relaxation's first steps, and DFT finished it. No distortion of lower symmetry was looked for, except any that an order of spins or orbitals brings, so the crystal may be unstable against one.", "The values with spin–orbit coupling rest on a further run, with no atom moved and the spins started along c. All the others leave it out.", "The hull is built from a list of measured and predicted phases of these elements, in the same method. Most of those were relaxed by a learned potential and then loosely by DFT, which in a few left the potential's cell as it was.", "The energies of the metals with a U, and of O₂, F₂ and Cl₂, each have a shift that is fitted to measured formation enthalpies.", "A label such as Ce1 counts that element's sites, in the structure's order.", "The formation energy is relative to Ce's fitted energy, uranium's fitted energy and O₂'s fitted energy.", "Our list of phases has no other structure of this formula, so none was compared.", "The moments on uranium are the spins alone, without the orbital moment, which opposes the spin and is usually as large or larger. The real moments on uranium, and their order, may be quite different, or they may vanish.", "Uranium has no stable isotope, so this crystal is radioactive.", "The electrons with a U may settle in several states, and this is the lowest that a search found in this cell. The moment on Ce is the spin alone, without the orbital moment, which opposes the spin and is usually larger.", "The formation energy isn't corrected for spin–orbit coupling.", "r²SCAN+U can choose the wrong magnetic order, or give one to a crystal that really has none."], "caution": "Some of these results are doubtful; see the notes after them.", "values": {"formation_energy_eV_per_atom": -3.745, "energy_above_hull_meV_per_atom": 59, "band_gap_eV": 0.0, "states_at_fermi_level_per_eV_per_atom": 1.03, "unenhanced_sommerfeld_coefficient_mJ_per_K2_per_mol_of_atoms": 2.43, "density_g_per_cm3": 8.01, "volume_Å3_per_atom": 14.79, "magnetic_order": "ferromagnetic", "kind_of_order_is_decided_in_this_method": false, "net_moment_μB_per_formula_unit": 6.0, "band_gap_with_spin_orbit_eV": 0.0, "states_at_fermi_level_with_spin_orbit_per_eV_per_atom": 1.02, "dimensions_of_bonding": 3, "is_polar": true, "nearest_neighbours_Å": {"U–O": 2.22, "Ce–O": 2.3}, "neighbours": {"Ce1 and Ce2": "7 O at 2.30 to 2.47 Å", "U": "8 O at 2.22 to 2.73 Å [UO₈ cube]", "O1, O2 and O7": "2 U at 2.22 to 2.40 Å and 2 Ce at 2.30 to 2.44 Å", "O3": "4 Ce (2 at 2.38 and 2 at 2.47 Å)", "O4": "2 Ce at 2.34 Å and 2 U at 2.37 and 2.73 Å", "O5": "3 Ce (2 at 2.34 and 1 at 2.36 Å) and 1 U at 2.49 Å", "O6": "1 U at 2.31 Å and 3 Ce (1 at 2.36, 1 at 2.39 and 1 at 2.40 Å)"}, "shortest_distances_of_other_pairs_Å": {"Ce–Ce": 3.7, "Ce–U": 3.74, "U–U": 3.84}, "lowest_mixture_of_other_formulas": [{"formula": "Ce6UO12", "space_group": "R-3", "share_of_atoms": 0.559, "formation_energy_eV_per_atom": -3.847, "structure_is_by_analogy": true}, {"formula": "CeUO4", "space_group": "R-3m", "share_of_atoms": 0.353, "formation_energy_eV_per_atom": -3.764, "structure_is_from": "the Materials Project"}, {"formula": "UO2", "space_group": "Cmce", "share_of_atoms": 0.088, "formation_energy_eV_per_atom": -3.696, "structure_is_from": "our own calculations"}], "energy_above_that_mixture_meV_per_atom": 59}, "structure": {"cell": {"a": 12.366, "b": 5.532, "c": 7.729, "beta": 108}, "sites": [["Ce", "4c", 0.0012, 0, 0.7612], ["Ce", "4c", 0.1792, 0.4603, 0.5883], ["U", "4c", 0.1631, 0.4922, 0.079], ["O", "2a", 0, 0.263, 0], ["O", "2a", 0, 0.7523, 0], ["O", "2b", 0, 0.2286, 0.5], ["O", "4c", 0.1463, 0.7127, 0.8091], ["O", "4c", 0.1536, 0.7322, 0.3467], ["O", "4c", 0.169, 0.2372, 0.3176], ["O", "4c", 0.1811, 0.2197, 0.8487]], "relaxed_in": "r²SCAN+U (U = 1 eV on Ce and 1 eV on uranium)", "before_relaxation": {"source": "a guess, made by putting other elements into another crystal's structure, and relaxing or resizing it with learned potentials", "space_group": "C2", "cell": {"a": 12.297, "b": 5.498, "c": 7.718, "beta": 108.11}, "sites": [["Ce", "4c", 0.0015, 0, 0.761], ["Ce", "4c", 0.1784, 0.4635, 0.5882], ["U", "4c", 0.1634, 0.4925, 0.0795], ["O", "2a", 0, 0.2666, 0], ["O", "2a", 0, 0.7508, 0], ["O", "2b", 0, 0.2327, 0.5], ["O", "4c", 0.1497, 0.7154, 0.8154], ["O", "4c", 0.1541, 0.7319, 0.3441], ["O", "4c", 0.1687, 0.2406, 0.3156], ["O", "4c", 0.1814, 0.2225, 0.8508]]}}, "notes_on_the_results": {"notes": ["The states at the Fermi level are averaged over about 0.1 eV. Its bands overlap so little that this average may be what gives it most of them, so they and the Sommerfeld coefficient are only rough.", "Through its 7 O, Ce1 shares edges with 4 Ce and 5 U, and corners with 3 Ce. Through its 7 O, Ce2 shares edges with 5 Ce and 4 U, and corners with 3 Ce. Through its 8 O, U shares edges with 9 Ce and 3 U.", "The relaxed crystal is itself among the listed phases, one built by analogy with a form of Sm₄U₂O₁₁.", "The magnetic order is undecided, since the lowest states are too close to rank with confidence.", "Occupations of the f shells' natural orbitals, out of 1 for each spin, with U = 1 eV on Ce and 1 eV on uranium: Ce1, majority 0.52, 0.09, 0.05, 0.04, 0.03, 0.02 × 2 and minority 0.07, 0.04, 0.03, 0.02 × 3, 0.01; Ce2, majority 0.55, 0.09, 0.04 × 2, 0.03, 0.02 × 2 and minority 0.07, 0.03 × 2, 0.02 × 3, 0.01; U, majority 0.98, 0.93, 0.16, 0.11, 0.06, 0.05 × 2 and minority 0.13, 0.07, 0.06, 0.05, 0.04 × 2, 0.03. These 5f orbitals are found without spin–orbit coupling, which would mix them, so the real states are combinations of them.", "Any gap is under 0.05 eV, as the valence and conduction bands touch or nearly do.", "The crystal comes out as a metal with its U, which suits insulators: a U favours moments, and an order of charges or orbitals that would open a gap can be missed."]}, "run_times": {"relaxation_and_ground_state": ["The learned potential PET-OMat, first guess at the structure, which DFT may not use (17 atoms): 10 s on 4 vCPUs (Intel Xeon).", "r²SCAN+U single point, 4 runs (17 atoms): from 2.0 min (30 k-points, spin-polarised, light settings) to 12 min (36 k-points, spin-polarised) on 4 vCPUs (Intel Xeon), summing to 22 min.", "r²SCAN+U single point, 43 runs (spin-polarised): from 2.5 min to 68 min (both of those: 34 atoms, 60 k-points, light settings) on 16 vCPUs, summing to 14 h.", "r²SCAN+U single point, 2 runs (34 atoms, 200 k-points, spin-polarised): 58 to 72 min each on 32 vCPUs (Intel Xeon).", "r²SCAN+U search for the lowest filling of the orbitals, 2 runs (17 atoms, 15 k-points, spin-polarised, light settings): 6.5 to 8.0 min each on 4 vCPUs (Intel Xeon).", "r²SCAN+U relaxation, with its SCF unconverged, 3 runs (17 atoms, spin-polarised): from 6.7 min (180 k-points) to 14 min (192 k-points, 1 step) on 16 vCPUs (Intel Xeon), summing to 29 min.", "r²SCAN+U relaxation, 3 runs (17 atoms, spin-polarised): from 28 min (180 k-points, 7 steps) to 39 min (192 k-points, 8 steps) on 32 vCPUs (Intel Xeon), summing to 1.7 h.", "r²SCAN+U single point, with its SCF unconverged, 11 runs (spin-polarised): from 4.7 min (17 atoms, 120 k-points, light settings) to 50 min (34 atoms, 60 k-points, light settings) on 16 vCPUs, summing to 3.3 h.", "r²SCAN+U single point, with its SCF unconverged (68 atoms, 30 k-points, spin-polarised, light settings): 2.9 h on 32 vCPUs (Intel Xeon).", "r²SCAN+U single point, with its SCF unconverged (17 atoms, 30 k-points, spin-polarised, light settings): 6.6 min on 4 vCPUs (Intel Xeon).", "r²SCAN+U single point with band energies, 2 runs (17 atoms, 400 k-points, spin-polarised): 7.3 min (bands at 37 k-points) and 13 min (bands at 282 k-points) on 16 vCPUs (Intel Xeon).", "r²SCAN+U single point with density of states (17 atoms, 72 k-points, 576-point k-mesh for the density of states, spin-polarised): 5.0 min on 16 vCPUs (Intel Xeon).", "r²SCAN+U+SOC single point with density of states (17 atoms, 72 k-points, 576-point k-mesh for the density of states): 17 min on 32 vCPUs (Intel Xeon).", "Together these used 528 vCPU-hours."]}}